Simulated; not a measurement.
{"formula": "NiMn2O4", "space_group": "P1", "property": "magnetic ground state among collinear orders", "method": {"name": "r²SCAN+U (U = 2.4 eV on Ni and 1.7 eV on Mn)", "program": "dft", "known_error": "On oxides and halides with a U in our tests, it told rightly whether a magnet has a net moment or is an antiferromagnet in 158 of 184, missed measured ordered moments by 0.3 μB on average, and gave an order to 10 of 11 that really have none. Its competing phases and elements may have used any of our builds. Put on one zero, their energies agreed within 0.13 meV per atom in nine of ten, but about one magnetic run in fifty ended in another state."}, "notes": ["The moments are spins alone, and a site's is that within a sphere whose radius is about 0.4 of its atom's shortest bond.", "A label such as Ni2 counts that element's sites, in the structure's order.", "In our tests on oxides, the gap in r²SCAN with a U missed measured ones by 0.5 eV on average, and was about as often too wide as too narrow.", "With a U, an order of the d orbitals can distort a crystal far more than it really does."], "caution": "Some of these results are doubtful; see the notes after them.", "structure": {"cell": {"a": 5.929, "b": 5.96, "c": 10.228, "alpha": 73.63, "beta": 73.64, "gamma": 60.81}, "sites": [["Ni", "1a", 0, 0, 0], ["Ni", "1a", 0.0714, 0.0625, 0.3115], ["Ni", "1a", 0.5744, 0.5644, 0.8144], ["Ni", "1a", 0.8356, 0.8008, 0.5625], ["Mn", "1a", 0.0706, 0.5629, 0.8141], ["Mn", "1a", 0.0722, 0.5663, 0.311], ["Mn", "1a", 0.1527, 0.1259, 0.6245], ["Mn", "1a", 0.3104, 0.3251, 0.0634], ["Mn", "1a", 0.5102, 0.4829, 0.5021], ["Mn", "1a", 0.5764, 0.0609, 0.3129], ["Mn", "1a", 0.5784, 0.0599, 0.8129], ["Mn", "1a", 0.6344, 0.6432, 0.1252], ["O", "1a", 0.1761, 0.2306, 0.948], ["O", "1a", 0.1805, 0.6917, 0.4193], ["O", "1a", 0.1977, 0.6534, 0.9394], ["O", "1a", 0.2128, 0.2138, 0.4138], ["O", "1a", 0.4067, 0.4528, 0.1803], ["O", "1a", 0.4273, 0.4198, 0.7141], ["O", "1a", 0.4276, 0.9956, 0.1858], ["O", "1a", 0.4879, 0.925, 0.6984], ["O", "1a", 0.6475, 0.2025, 0.9431], ["O", "1a", 0.7119, 0.1482, 0.4274], ["O", "1a", 0.7185, 0.7047, 0.9176], ["O", "1a", 0.7402, 0.6682, 0.4266], ["O", "1a", 0.9335, 0.9163, 0.203], ["O", "1a", 0.9457, 0.4559, 0.7049], ["O", "1a", 0.9742, 0.8908, 0.6971], ["O", "1a", 0.9842, 0.4295, 0.1903]], "relaxed_in": "r²SCAN+U (U = 2.4 eV on Ni and 1.7 eV on Mn)", "starting_structure": "a calculated one from the Materials Project"}, "values": {"magnetic_order": "ferrimagnetic", "kind_of_order_is_decided_in_this_method": true, "net_moment_μB_per_formula_unit": 6.0, "magnetisation_T": 0.94, "site_moments_μB": {"Ni2": -1.65, "Ni1": -1.66, "Ni4": -1.66, "Ni3": -1.66, "Mn8": 3.97, "Mn5": 3.94, "Mn4": 2.78, "Mn3": 3.92, "Mn2": 2.82, "Mn6": 3.37, "Mn1": 2.82, "Mn7": 3.38, "O13": -0.11, "O11": -0.05, "O6": -0.06, "O4": -0.07, "O2": -0.07, "O10": -0.07, "O3": -0.09, "O9": -0.11, "O16": -0.06, "O7": -0.06, "O14": -0.08, "O8": -0.07}, "list_of_orders_from_another_structure_or_filling": [{"order": "the ground state's order (spins opposed in all of the Mn–Ni pairs at 2.96 Å, none of the Mn–Mn pairs at 2.97 Å and all of the Mn–Ni pairs at 3.00 Å)", "energy_meV_per_magnetic_atom": -40}, {"order": "spins opposed in all of the Mn–Ni pairs at 2.96 Å, 2/3 of the Mn–Mn pairs at 2.97 Å and 2/3 of the Mn–Ni pairs at 3.00 Å", "energy_meV_per_magnetic_atom": -30}, {"order": "spins opposed in 3/4 of the Mn–Ni pairs at 2.96 Å, none of the Mn–Mn pairs at 2.97 Å and all of the Mn–Ni pairs at 3.00 Å", "energy_meV_per_magnetic_atom": -27}, {"order": "parallel spins", "energy_meV_per_magnetic_atom": 0}]}, "measured": ["Measured on NiMn2O4 (phase not stated): saturation moment per atom 0.25 μB (4.2 K, cation distribution parameter y = 0.93).", "Measured on NiMn2O4 (Fd-3m): saturation moment per atom 0.0943 μB (cation distribution parameter y = 0.80).", "Measured on NiMn2O4 (phase not stated): saturation moment per atom 0.05 μB (4.2 K, cation distribution parameter y = 0.74)."], "ground_state": {"method": "r²SCAN+U", "program": "dft", "energy_above_hull_meV_per_atom": 28}, "notes_on_the_results": {"notes": ["By their coarse meshes of k-points, the list's energies can be several meV off.", "The runs in the list of orders had another structure, spin state or filling of the orbitals than the ground state, so their energies don't measure the coupling of its spins.", "The crystal's relaxation began in space group Cm with 28 atoms in the primitive cell, and didn't keep that symmetry.", "The crystal lies 28 meV per atom above another structure of this formula, one built by analogy with a form of NiAl₂O₄, in space group P4_122.", "Spins are opposed in all of the Mn1–Ni4 pairs at 2.93 Å and in all of the Mn2–Ni4 pairs at 2.94 Å.", "This is the lowest state found from 49 collinear starts. The list's distances and energies, per Ni or Mn atom, are from rougher runs with fewer k-points, on the structure to which parallel spins first relaxed. With the two compared states relaxed and with the full k-points, this state lies 40 meV per Ni or Mn atom below parallel spins. The list leaves out further states, from −22 up.", "Parallel spins gain 30 meV per Ni or Mn atom by a distortion that changes the crystal's symmetry, to which an opposed order led, and the comparison allows for that.", "The electrons with a U may settle in several states, and this is the lowest that a search found in this cell. The orbitals with a U have less symmetry than the starting structure, and the atoms were free to follow."]}}